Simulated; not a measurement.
{"formula": "BaLa3Mn4O12", "space_group": "Pmm2", "property": "relaxed structure and formation energy", "method": {"name": "r²SCAN+U (U = 1.7 eV on Mn)", "program": "dft", "known_error": "On oxides and halides with a U in our tests, it missed measured formation enthalpies by 0.03 eV per atom and volumes by 1% on average. Its competing phases and elements may have used any of our builds. Put on one zero, their energies agreed within 0.13 meV per atom in nine of ten, but about one magnetic run in fifty ended in another state."}, "notes": ["A learned potential took the relaxation's first steps, and DFT finished it. No distortion of lower symmetry was looked for, except any that an order of spins or orbitals brings, so the crystal may be unstable against one.", "The hull is built from a list of measured and predicted phases of these elements, in the same method. Most of those were relaxed by a learned potential and then loosely by DFT, which in a few left the potential's cell as it was.", "The energies of the metals with a U, and of O₂, F₂ and Cl₂, each have a shift that is fitted to measured formation enthalpies.", "The states at the Fermi level are averaged over about 0.1 eV.", "A label such as La1 counts that element's sites, in the structure's order.", "The formation energy is relative to bcc Ba, double hcp La, Mn's fitted energy and O₂'s fitted energy.", "r²SCAN+U can choose the wrong magnetic order, or give one to a crystal that really has none."], "caution": "Some of these results are doubtful; see the notes after them.", "values": {"formation_energy_eV_per_atom": -2.898, "energy_above_hull_meV_per_atom": 0, "band_gap_eV": 0.0, "states_at_fermi_level_per_eV_per_atom": 0.09, "unenhanced_sommerfeld_coefficient_mJ_per_K2_per_mol_of_atoms": 0.2, "density_g_per_cm3": 6.68, "volume_Å3_per_atom": 12.01, "magnetic_order": "ferromagnetic", "kind_of_order_is_decided_in_this_method": false, "net_moment_μB_per_formula_unit": 15.0, "dimensions_of_bonding": 3, "is_polar": true, "nearest_neighbours_Å": {"Mn–O": 1.96, "La–O": 2.47, "Ba–O": 2.63}, "neighbours": {"Ba": "12 O at 2.63 to 2.98 Å [BaO₁₂ cuboctahedron]", "La1": "11 O at 2.48 to 2.94 Å [1 more O at 3.09 Å]", "La2": "12 O at 2.47 to 3.10 Å [LaO₁₂ cuboctahedron]", "La3": "11 O at 2.47 to 2.79 Å [1 more O at 3.11 Å]", "Mn1 and Mn2": "6 O at 1.96 to 1.99 Å [MnO₆ octahedron, angles 84 to 95°]", "O1": "2 Mn at 1.97 Å (170° apart), 2 Ba at 2.63 and 2.95 Å and 2 La at 2.77 Å", "O2 and O4": "2 Mn at 1.96 to 1.97 Å (161 to 163° apart) and 3 La (1 at 2.47 to 2.48 and 2 at 2.78 Å)", "O3": "2 Mn at 1.99 Å (160° apart), 2 La at 2.47 and 3.10 Å and 2 Ba at 2.79 Å", "O5": "2 Mn at 1.98 Å (164° apart), 3 La (1 at 2.56, 1 at 2.59 and 1 at 2.99 Å) and 1 Ba at 2.98 Å", "O6": "2 Mn at 1.96 and 1.97 Å (170° apart), 3 La (1 at 2.59, 1 at 2.79 and 1 at 2.94 Å) and 1 Ba at 2.73 Å"}, "shortest_distances_of_other_pairs_Å": {"La–Mn": 3.37, "Ba–Mn": 3.39, "Mn–Mn": 3.88, "Ba–La": 3.89, "La–La": 3.9}, "lowest_mixture_of_other_formulas": [{"formula": "BaLa2Mn3O9", "space_group": "P-3c1", "share_of_atoms": 0.75, "formation_energy_eV_per_atom": -2.857, "structure_is_from": "the Materials Project"}, {"formula": "LaMnO3", "space_group": "Pnma", "share_of_atoms": 0.25, "formation_energy_eV_per_atom": -3.01, "structure_is_from": "the Materials Project"}], "energy_above_that_mixture_meV_per_atom": -3}, "structure": {"cell": {"a": 5.531, "b": 7.793, "c": 5.571}, "sites": [["Ba", "1a", 0, 0, 0.0004], ["La", "1b", 0, 0.5, 0.0075], ["La", "1c", 0.5, 0, 0.5087], ["La", "1d", 0.5, 0.5, 0.5077], ["Mn", "2g", 0, 0.2513, 0.5033], ["Mn", "2h", 0.5, 0.2514, 0.0029], ["O", "1a", 0, 0, 0.4717], ["O", "1b", 0, 0.5, 0.5629], ["O", "1c", 0.5, 0, 0.0652], ["O", "1d", 0.5, 0.5, 0.9503], ["O", "4i", 0.2498, 0.2865, 0.2526], ["O", "4i", 0.2615, 0.2327, 0.7405]], "relaxed_in": "r²SCAN+U (U = 1.7 eV on Mn)", "before_relaxation": {"source": "a calculated one from the Alexandria database", "space_group": "Pmm2", "cell": {"a": 5.611, "b": 7.834, "c": 5.665}, "sites": [["Ba", "1a", 0, 0, 0], ["La", "1b", 0, 0.5, 0.0122], ["La", "1c", 0.5, 0, 0.5122], ["La", "1d", 0.5, 0.5, 0.507], ["Mn", "2g", 0, 0.2518, 0.5039], ["Mn", "2h", 0.5, 0.2517, 0.0029], ["O", "1a", 0, 0, 0.4639], ["O", "1b", 0, 0.5, 0.5775], ["O", "1c", 0.5, 0, 0.0788], ["O", "1d", 0.5, 0.5, 0.9375], ["O", "4i", 0.2486, 0.294, 0.2519], ["O", "4i", 0.2638, 0.2264, 0.7378]]}}, "notes_on_the_results": {"notes": ["Through its 12 O, Ba shares faces with 6 La and 8 Mn, and corners with 4 Ba and 8 La. Through its 11 O, La1 shares faces with 2 Ba, 2 La and 6 Mn, edges with 2 La and 2 Mn, and corners with 10 La. Through its 12 O, La2 shares faces with 4 Ba, 2 La and 8 Mn, and corners with 12 La. Through its 11 O, La3 shares faces with 4 La and 6 Mn, edges with 2 La and 2 Mn, and corners with 8 Ba and 2 La. Through its 6 O, each Mn shares faces with 2 Ba and 5 La, an edge with 1 La, and corners with 6 Mn (Mn–O–Mn 160 to 170°).", "Another structure of this formula, one from the Materials Project in space group R-3c, lies 2 meV per atom below the crystal, which counts as a tie, and has nearly the same volume.", "Occupations of the d shells' natural orbitals, out of 1 for each spin, with U = 1.7 eV on Mn: Mn1, majority 1.00, 0.99 × 2, 0.70 × 2 and minority 0.21, 0.20, 0.09 × 2, 0.08; Mn2, majority 1.00, 0.99 × 2, 0.71, 0.70 and minority 0.20 × 2, 0.08 × 3.", "The electrons with a U may settle in several states, and this is the lowest that a search found in this cell.", "The crystal comes out as a metal with its U, which suits insulators: a U favours moments, and an order of charges or orbitals that would open a gap can be missed."]}, "run_times": {"relaxation_and_ground_state": ["The learned potential PET-OMat, first guess at the structure, which DFT may not use (20 atoms): 10 s on 4 vCPUs (AMD EPYC).", "r²SCAN+U single point, 12 runs (20 atoms, spin-polarised): from 18 s (24 k-points, light settings) to 47 s (36 k-points) on 4 vCPUs (AMD EPYC), summing to 6.2 min.", "r²SCAN+U single point, 36 runs (spin-polarised): from 16 s (20 atoms, 120 k-points, light settings) to 95 s (40 atoms, 54 k-points, light settings) on 16 vCPUs (AMD EPYC), summing to 17 min.", "r²SCAN+U search for the lowest filling of the orbitals, 2 runs (20 atoms, 18 k-points, spin-polarised, light settings): 29 s to 4.5 min each on 4 vCPUs (AMD EPYC).", "r²SCAN+U relaxation, 4 runs (spin-polarised): from 54 s (20 atoms, 150 k-points, 5 steps) to 7.8 min (40 atoms, 96 k-points, 12 steps) on 16 vCPUs (AMD EPYC), summing to 12 min.", "r²SCAN+U single point, 2 runs (40 atoms, 60 k-points, spin-polarised, light settings): 49 to 62 s each on 16 vCPUs (AMD EPYC).", "r²SCAN+U single point with band energies, 2 runs (20 atoms, 392 k-points, spin-polarised): 31 s (bands at 25 k-points) and 79 s (bands at 180 k-points) on 16 vCPUs (AMD EPYC).", "Together these used 9.6 vCPU-hours."]}}